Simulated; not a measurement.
{"formula": "Sr2Ru5B4", "space_group": "Fmmm", "property": "plasma frequency and Fermi velocity", "method": {"name": "r²SCAN", "program": "The DFT code and BoltzTraP2 26.3.1", "known_error": "In our tests on 28 metals, its plasma frequencies missed the measured ones by 13% in the median and were mostly too high, most of all in the magnets Fe and FeSn, at 1.7 and 2.6 times the measured."}, "notes": ["BoltzTraP2 interpolated the bands from 2085 irreducible k-points. The sums over the Fermi surface are at 300 K, without spin–orbit coupling. The plasma frequency is Drude's, unscreened. All electrons are taken to have one mean free path λ, which isn't calculated. Correlations that make electrons heavier are left out.", "These are the figures of the magnetic order that is given, and can change much with that order.", "The remaining notes are on the crystal's structure and ground state.", "r²SCAN can give a metal moments that are too large, or that the real one lacks, and can choose the wrong order."], "caution": "The crystal's structure or ground state is in some doubt; see the notes after the results.", "values": {"plasma_frequency_eV": 2.92, "rms_fermi_velocity_1e5_m_per_s": 2.99, "resistivity_times_mean_free_path_1e-16_ohm_m2": 18.5, "lowest_plasma_frequency_eV": 1.48, "highest_plasma_frequency_eV": 3.58, "resistivity_times_mean_free_path_along_best_axis_1e-16_ohm_m2": 12.5, "resistivity_times_mean_free_path_along_worst_axis_1e-16_ohm_m2": 58.6}, "structure": {"cell": {"a": 5.543, "b": 10.185, "c": 11.284}, "sites": [["Sr", "8i", 0, 0, 0.3543], ["Ru", "4a", 0, 0, 0], ["Ru", "8e", 0.25, 0.25, 0], ["Ru", "8f", 0.25, 0.25, 0.25], ["B", "16m", 0, 0.1662, 0.1306]], "relaxed_in": "r²SCAN", "starting_structure": "a calculated one from the Alexandria database"}, "ground_state": {"method": "r²SCAN", "program": "dft", "energy_above_hull_meV_per_atom": 94, "magnetic_order": "antiferromagnetic"}, "notes_on_the_results": {"notes": ["The plasma frequency is 3.58 eV along a, 3.26 along c and 1.48 along b, with a root mean square of 2.92. On their own k-mesh, these sums have 0.53 states per eV and atom at the Fermi level.", "The resistivity times λ is 12.5 × 10⁻¹⁶ Ω m² along a, 15.4 along c and 58.6 along b, with a harmonic mean of 18.5.", "The remaining notes are on the crystal's structure and ground state.", "The ground state leaves out spin–orbit coupling, which is strong on Ru, and can change or remove the moments, and with them the order and any gap."]}, "run_times": {"this_property": ["r²SCAN single point with band energies, 15 runs (22 atoms, 320 k-points, spin-polarised): from 44 s (bands at 56 k-points) to 2.9 min (bands at 320 k-points) on 16 vCPUs, summing to 21 min.", "BoltzTraP2, band interpolation and Boltzmann transport, 5 runs (22 atoms): from 5 s (24 bands, 144 irreducible k-points) to 32 s (26 bands, 2,085 irreducible k-points) on 4 vCPUs (Intel Xeon), summing to 58 s.", "Together these used 5.5 vCPU-hours."]}}